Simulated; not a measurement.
{"subject": "Segregation of Si to the coincidence interface of Ir(111) with two sheets of graphene", "series": ["Guests at the coincidence interface of Ir(111) with two sheets of graphene, in which the guest changes", "Si at the interfaces of Ir (fcc), in which the other material or the faces that meet changes"], "method": "Plane-wave PAW r²SCAN+rVV10, at a cutoff of 570 eV, with no spin–orbit coupling, zero-point energy or entropy. The periodic cell has 142 sites and one guest for every 0.83 nm² of the interface, 9.8 Å from its images. Its size is fixed, and its second interface, whose atoms are held, is 14.4 Å away across the Ir. The learned potential PET-MAD proposed forms at the interface from 68 starts. r²SCAN+rVV10 relaxed 8 of those forms, mostly the likeliest to be lowest. The perfect crystal, in a cell of 108 sites, was searched likewise. The starts had the guest both on sites and in holes, and an atom that it replaces goes to the perfect crystal. A guest beside a vacancy wasn't tried, and a large one may lie lower there. Nor was it tried on the sites of the C or inside that, where it may lie lower. Relaxations ran to 0.015 eV/Å, looser than the program's default, on 6 k-points with a Gaussian smearing of 0.25 eV. Each energy is a single point on 36 k-points, at a smearing of 0.15 eV, with a search for lower electronic states, extrapolated to no smearing. In those the program solves a few k-points and interpolates to the rest, which isn't its default, and the search's trials take a coarser mesh. The other cells' meshes are about as dense. The other methods are such single points on r²SCAN+rVV10's lowest structures, scaled to their own volume of Ir: rev-vdW-DF2 (390 eV, lengths × 1.0068) and RPBE+D4 (390 eV, lengths × 0.9969). Neighbours are an element's atoms up to 1.25 times as far as its nearest. A segregation energy is a form's energy less that of the guest's lowest form in the perfect crystal, so a negative one means that the interface binds it. Whether the guest would dissolve or precipitate isn't tested.", "known_errors": "In our tests on 6 cases at interfaces, twice the area moved the lowest segregation energy by 0.04 eV on average (8% of the mean size, and at most 0.11 eV), and the change in the work of separation by 0.07 eV on average (8% of the mean size, and at most 0.18 eV). Harder searches on other potentials found a form over 0.05 eV lower, in the bulk or at the interface, in none of 20 random cases, and on the faces in 4 of 20. None of those tests had a compound wire or SiO2. ", "lab_check": "Too few measurements could be compared to pass or fail our segregation energies at interfaces. Against the only one, a loosely measured enthalpy at Al's interface with Al₂O₃, r²SCAN bound the guest too weakly, by 57% of the measured size.", "clean_interface": {"method": "r²SCAN+rVV10", "surface_cells_of_wire_and_partner": [13, 16], "angle_between_their_shortest_lattice_vectors_deg": 13.9, "wire_strain_percent": 0, "partner_principal_strains_percent": [-0.5, -0.5], "wire_thickness_A": 14.4, "partner_thickness_A": 6.8, "wire_atoms_in_a_full_layer": 13, "wire_atoms_added_at_the_interface": 0, "wires_outer_layers": [{"atoms": 13, "spacing_from_the_partners_first_layer_A": 3.46}], "pairs_across_the_interface": {"Ir-C": {"shortest_A": 3.44}}, "work_of_separation_J_m2": 0.58, "work_of_parting_one_layer_within_the_wire_J_m2": 6.01, "found_by": "learned potentials' searches over translations and the number of the wire's atoms, with the lowest forms relaxed in r²SCAN+rVV10. The orientation and termination were chosen, and the interface was kept sharp."}, "in_the_perfect_crystal": [{"form": "in place of Ir", "r²SCAN+rVV10": {"site_without_the_guest": {"neighbours": "12 Ir at a mean 2.71 Å", "Voronoi_volume_A3": 14.1}, "guest_to_neighbours_A": {"Ir": [2.69, 2.69, 2.69, 2.69, 2.69, 2.69, 2.69, 2.69, 2.69, 2.69, 2.69, 2.69]}, "guest_Voronoi_volume_A3": 13.8, "largest_move_of_the_host_A": 0.02, "guest_Bader_charge_e": 1.02, "guest_Hirshfeld_moment_muB": 0.0}, "rev-vdW-DF2": {"guest_Hirshfeld_moment_muB": 0.0}, "RPBE+D4": {"guest_Hirshfeld_moment_muB": 0.0}}], "at_the_interface": [{"form": "in place of Ir, 1.7 Å from the plane (the roomiest site)", "such_places_per_nm2": 3.63, "r²SCAN+rVV10": {"site_without_the_guest": {"neighbours": "9 Ir at a mean 2.70 Å and 9 C at a mean 3.96 Å", "Voronoi_volume_A3": 17.5}, "guest_to_neighbours_A": {"Ir": [2.59, 2.59, 2.6, 2.72, 2.72, 2.72, 2.72, 2.72, 2.73]}, "guest_Voronoi_volume_A3": 17.3, "largest_move_of_the_host_A": 0.04, "guest_Bader_charge_e": 0.74, "guest_Hirshfeld_moment_muB": 0.0, "segregation_energy_eV": -0.88}, "rev-vdW-DF2": {"guest_Hirshfeld_moment_muB": 0.0}, "RPBE+D4": {"guest_Hirshfeld_moment_muB": 0.0}}, {"form": "in place of Ir, 1.7 Å from the plane", "such_places_per_nm2": 3.63, "r²SCAN+rVV10": {"site_without_the_guest": {"neighbours": "9 Ir at a mean 2.70 Å and 9 C at a mean 3.95 Å", "Voronoi_volume_A3": 17.4}, "guest_to_neighbours_A": {"Ir": [2.59, 2.6, 2.6, 2.72, 2.72, 2.72, 2.72, 2.73, 2.73]}, "guest_Voronoi_volume_A3": 17.3, "largest_move_of_the_host_A": 0.08, "guest_Bader_charge_e": 0.74, "guest_Hirshfeld_moment_muB": 0.0, "segregation_energy_eV": -0.88}}, {"form": "in place of Ir, 1.7 Å from the plane", "such_places_per_nm2": 3.63, "r²SCAN+rVV10": {"site_without_the_guest": {"neighbours": "9 Ir at a mean 2.70 Å and 9 C at a mean 3.95 Å", "Voronoi_volume_A3": 17.4}, "guest_to_neighbours_A": {"Ir": [2.59, 2.6, 2.6, 2.71, 2.72, 2.72, 2.72, 2.72, 2.73]}, "guest_Voronoi_volume_A3": 17.3, "largest_move_of_the_host_A": 0.04, "guest_Bader_charge_e": 0.74, "guest_Hirshfeld_moment_muB": 0.0, "segregation_energy_eV": -0.87}}, {"form": "in place of Ir, 1.7 Å from the plane", "such_places_per_nm2": 1.21, "r²SCAN+rVV10": {"site_without_the_guest": {"neighbours": "9 Ir at a mean 2.70 Å and 10 C at a mean 4.00 Å", "Voronoi_volume_A3": 17.4}, "guest_to_neighbours_A": {"Ir": [2.6, 2.6, 2.6, 2.71, 2.72, 2.72, 2.72, 2.73, 2.73], "C": [3.54, 3.8, 3.8, 3.84, 4.26, 4.26, 4.3, 4.3, 4.33, 4.34]}, "guest_Voronoi_volume_A3": 17.3, "largest_move_of_the_host_A": 0.07, "guest_Bader_charge_e": 0.74, "guest_Hirshfeld_moment_muB": 0.0, "segregation_energy_eV": -0.87}}, {"form": "in place of Ir, 1.7 Å from the plane", "such_places_per_nm2": 3.63, "r²SCAN+rVV10": {"site_without_the_guest": {"neighbours": "9 Ir at a mean 2.70 Å and 9 C at a mean 3.95 Å", "Voronoi_volume_A3": 17.4}, "guest_to_neighbours_A": {"Ir": [2.6, 2.6, 2.6, 2.72, 2.72, 2.72, 2.72, 2.73, 2.73], "C": [3.55, 3.74, 3.79, 3.95, 4.12, 4.17, 4.28, 4.32, 4.36]}, "guest_Voronoi_volume_A3": 17.2, "largest_move_of_the_host_A": 0.06, "guest_Bader_charge_e": 0.74, "guest_Hirshfeld_moment_muB": 0.0, "segregation_energy_eV": -0.87}}, {"form": "in place of Ir, 3.9 Å from the plane", "such_places_per_nm2": 3.63, "r²SCAN+rVV10": {"site_without_the_guest": {"neighbours": "12 Ir at a mean 2.70 Å", "Voronoi_volume_A3": 13.9}, "guest_to_neighbours_A": {"Ir": [2.56, 2.57, 2.57, 2.69, 2.69, 2.69, 2.69, 2.7, 2.7, 2.74, 2.74, 2.74]}, "guest_Voronoi_volume_A3": 13.5, "largest_move_of_the_host_A": 0.08, "guest_Bader_charge_e": 1.19, "guest_Hirshfeld_moment_muB": 0.0, "segregation_energy_eV": -0.36}}, {"form": "in place of Ir, 3.9 Å from the plane (the tightest site)", "such_places_per_nm2": 3.63, "r²SCAN+rVV10": {"site_without_the_guest": {"neighbours": "12 Ir at a mean 2.70 Å", "Voronoi_volume_A3": 13.9}, "guest_to_neighbours_A": {"Ir": [2.56, 2.57, 2.57, 2.69, 2.69, 2.69, 2.69, 2.69, 2.69, 2.75, 2.75, 2.75]}, "guest_Voronoi_volume_A3": 13.5, "largest_move_of_the_host_A": 0.05, "guest_Bader_charge_e": 1.19, "guest_Hirshfeld_moment_muB": 0.0, "segregation_energy_eV": -0.35}}], "lowest_form": {"segregation_energy_eV": {"r²SCAN+rVV10": -0.88, "rev-vdW-DF2": -0.88, "RPBE+D4": -0.84}, "agreement": "The methods agree on the sign. In r²SCAN+rVV10, rev-vdW-DF2 and RPBE+D4 the interface binds the guest. They span 0.04 eV, or 5% of the largest."}, "cohesion": {"method": "The cell is parted between its two materials by 13 Å of vacuum, with a dipole correction, and relaxed. The change in the work of separation is the guest's energy on the faces less that in its lowest form at the interface (Rice and Wang's measure), so a positive one strengthens it and a negative one embrittles it. This is ideal brittle parting, with no plasticity, and it matters only as far as the guest gathers there. r²SCAN+rVV10 relaxed 4 of the potential's forms on the faces. The two materials stay joined at the cell's second interface.", "lab_check": "This sort missed its lab check, of the sign of a guest's effect on adhesion. With the guest in the lowest form that counted on either face, r²SCAN (in some cases r²SCAN+rVV10) had the right sign in 12 of 13 cases where it lowers a measured adhesion, and in 6 of 11 where it raises one (3 of 11 before we found values on oxides' faces unsound, and stopped counting them). With the guest kept on the wire's face those were 9 of 13 and 9 of 11. Most of the measurements are loose, and a bare face can be far more reactive than a real one.", "with_the_guest_on_the_face_of_the_wire": {"form": "added, 1.7 Å beyond the outermost plane of the face of Ir", "r²SCAN+rVV10": {"guest_to_neighbours_A": {"Ir": [2.34, 2.34, 2.34]}, "largest_move_of_the_host_A": 0.12, "guest_Bader_charge_e": 1.13, "guest_Hirshfeld_moment_muB": 0.0, "change_in_work_function_eV": -0.21, "segregation_energy_eV": -1.02}, "rev-vdW-DF2": {"guest_Hirshfeld_moment_muB": 0.0}, "RPBE+D4": {"guest_Hirshfeld_moment_muB": 0.0}, "change_in_work_of_separation_eV_per_guest": {"r²SCAN+rVV10": -0.14, "rev-vdW-DF2": -0.22, "RPBE+D4": -0.14}, "at_this_coverage": {"r²SCAN+rVV10": {"J_m2": -0.03, "percent_of_the_clean_work": -4.7}}, "agreement": "The methods agree on the sign. In r²SCAN+rVV10, rev-vdW-DF2 and RPBE+D4 it lowers the work of separation of the interface. They span 0.08 eV, or 36% of the largest.", "on_another_form": "In RPBE+D4 the change is that of another of r²SCAN+rVV10's forms there, which lies lower in that method."}, "with_the_guest_on_the_face_of_the_other_material": {"form": "added, 2.3 Å beyond the outermost plane of the face of C", "r²SCAN+rVV10": {"guest_to_neighbours_A": {"C": [2.23, 2.24]}, "largest_move_of_the_host_A": 0.19, "guest_Bader_charge_e": 0.41, "guest_Hirshfeld_moment_muB": 1.09, "change_in_work_function_eV": -0.27, "segregation_energy_eV": 4.63}, "rev-vdW-DF2": {"guest_Hirshfeld_moment_muB": 1.02}, "RPBE+D4": {"guest_Hirshfeld_moment_muB": 1.05}, "change_in_work_of_separation_eV_per_guest": {"r²SCAN+rVV10": 5.51, "rev-vdW-DF2": 5.04, "RPBE+D4": 5.53}, "at_this_coverage": {"r²SCAN+rVV10": {"J_m2": 1.07, "percent_of_the_clean_work": 184.0}}, "agreement": "The methods agree on the sign. In r²SCAN+rVV10, rev-vdW-DF2 and RPBE+D4 it raises the work of this parting, which isn't the easiest. They span 0.49 eV, or 9% of the largest."}}, "structure": {"about": "The lowest form at the interface, relaxed in r²SCAN+rVV10, in Å, from the guest outwards. The interface is normal to z.", "cell": [[9.488, 2.348, 0.0], [-6.777, 7.043, 0.0], [0.0, 0.0, 21.22]], "atoms": "Si 0.00 0.00 0.00; Ir -1.34 0.78 -2.08; Ir 0.00 -1.55 -2.08; Ir 1.35 0.77 -2.08; Ir -1.37 -2.34 0.09; Ir -1.34 2.37 0.08; Ir 1.36 2.35 0.09; Ir -2.72 0.00 0.09; Ir 2.72 -0.02 0.09; Ir 1.36 -2.36 0.09; C -0.65 -0.76 3.56; Ir -2.70 -1.56 -2.08; Ir 0.00 3.12 -2.08; Ir 2.71 -1.56 -2.08; C -0.99 0.61 3.57; C 0.71 -1.15 3.55; C 0.03 1.59 3.58; C 1.72 -0.17 3.55; C 1.38 1.20 3.57; C -1.67 -1.74 3.54; C -2.34 1.00 3.56; C 1.05 -2.52 3.53; Ir -1.35 -0.78 -4.28; Ir 0.00 1.57 -4.28; Ir 1.36 -0.78 -4.28; Ir -4.06 0.78 -2.08; Ir -2.71 3.12 -2.10; Ir -1.35 -3.91 -2.09; Ir 2.72 3.13 -2.09; Ir 1.36 -3.91 -2.09; Ir 4.07 0.79 -2.09; C -0.31 2.96 3.58; Ir -4.05 2.36 0.09; Ir 4.07 -2.36 0.09; C 3.08 -0.56 3.54; C 2.40 2.18 3.56; C -3.02 -1.35 3.54; C -3.36 0.02 3.54; C -1.33 -3.11 3.54; C 0.03 -3.50 3.53; C -2.68 2.37 3.56; C -1.67 3.35 3.57; C 2.40 -2.91 3.53; C 3.42 -1.93 3.54; Ir -2.72 1.57 -4.30; Ir 0.00 -3.14 -4.30; Ir 2.73 1.57 -4.30; C 0.70 3.93 3.56; Ir 5.42 0.01 0.09; Ir -5.42 -0.02 0.08; C 2.06 3.54 3.55; C 4.09 0.41 3.54; C 3.76 1.78 3.54; C -4.72 0.41 3.54; Ir -4.06 -0.78 -4.28; Ir 1.36 3.91 -4.28; Ir -2.71 -3.13 -4.28; Ir 2.71 -3.13 -4.28; Ir -1.35 3.91 -4.28; Ir 4.07 -0.78 -4.28; Ir 5.43 -1.57 -2.08; C -4.04 2.76 3.53; C 4.77 -2.33 3.55; C -5.05 1.78 3.53; C 5.45 0.02 3.53; Ir 0.00 0.00 -6.51; C 0.34 0.19 6.89; C 5.79 -1.35 3.55; C -0.67 -0.78 6.88; Ir -2.71 0.00 -6.51; Ir -1.35 2.35 -6.51; Ir -1.35 -2.34 -6.51; Ir 1.36 2.35 -6.51; Ir 1.36 -2.34 -6.51; Ir 2.71 0.00 -6.51; C 0.00 1.56 6.90; Ir -5.42 1.57 -4.28; C 1.70 -0.20 6.88; Ir -6.79 2.35 0.08; Ir 6.80 -2.34 0.09; C -2.03 -0.39 6.89; C -0.34 -2.15 6.86; C -1.35 1.96 6.89; C 2.04 -1.57 6.86; C -2.37 0.98 6.88; C 1.02 -2.54 6.85; C 1.02 2.54 6.89; C 2.71 0.78 6.89; C 2.38 2.15 6.88; C -6.41 2.17 3.53; C -3.05 -1.37 6.88; C -1.35 -3.13 6.87; C -1.69 3.33 6.88; C -2.71 -2.74 6.89; C 3.39 -1.96 6.87; C -3.72 1.37 6.86; C 0.68 3.91 6.88; C 1.36 -3.91 6.84; C 4.07 0.39 6.88; Ir -4.06 2.35 -6.51; Ir 4.07 -2.35 -6.51; C 7.14 -1.74 3.55; C -4.40 -0.98 6.89; C 4.41 -0.98 6.89; C -1.01 -4.50 6.86; C -4.74 0.39 6.87; C -4.06 2.74 6.85; Ir -5.42 0.00 -6.51; Ir 5.43 0.00 -6.52; C 3.73 -3.33 6.86; Ir -1.35 0.78 -8.71; Ir 0.00 -1.56 -8.71; Ir 1.36 0.78 -8.71; C 5.76 -1.37 6.88; C -6.10 0.78 6.86; Ir -2.71 -1.56 -8.71; Ir 0.00 3.13 -8.71; Ir 2.71 -1.56 -8.71; C 6.10 -2.74 6.89; C -6.43 2.15 6.85; Ir -4.07 0.78 -8.71; Ir 1.36 -3.91 -8.71; Ir 2.71 3.13 -8.71; Ir -2.71 3.13 -8.72; Ir -1.35 -3.91 -8.72; Ir 4.07 0.78 -8.72; Ir -6.77 2.35 -6.51; Ir 6.78 -2.35 -6.51; Ir 5.42 -1.56 -8.71; Ir 0.00 1.56 10.34; Ir -1.35 -0.78 10.34; Ir 1.36 -0.78 10.34; Ir -2.71 1.56 10.34; Ir 2.71 1.57 10.34; Ir 0.00 -3.13 10.34; Ir -2.71 -3.13 10.34; Ir -1.35 3.91 10.34; Ir -4.07 -0.78 10.34; Ir 4.07 -0.78 10.34; Ir 1.36 3.92 10.34; Ir 2.71 -3.13 10.34; Ir -5.42 1.57 10.34"}, "run_times": ["r²SCAN+rVV10 stresses of the perfect crystal, for its lattice, in the DFT code (1 atoms): 8 s on 16 vCPUs (AMD EPYC).", "relaxations with the learned potential PET-MAD, which propose the guest's sites, 3 runs (108 to 142 atoms): 71 to 435 s each on 16 vCPUs (AMD EPYC).", "r²SCAN+rVV10 relaxation, 13 runs (108 to 143 atoms): 281 to 2,513 s each on 8 vCPUs (AMD EPYC, Intel Xeon).", "r²SCAN+rVV10 single point, with a search for lower electronic states, in the DFT code, 9 runs (108 to 142 atoms): 497 to 1,649 s each on 16 vCPUs (AMD EPYC, Intel Xeon).", "r²SCAN+rVV10 single point, with a search for lower electronic states, in the DFT code, 5 runs (108 to 143 atoms): 43 to 107 s each on one H100.", "rev-vdW-DF2 stresses of the perfect crystal, for its lattice, in the DFT code (1 atoms): 9 s on 16 vCPUs (AMD EPYC).", "rev-vdW-DF2 single point, with a search for lower electronic states, in the DFT code, 5 runs (108 to 143 atoms): 21 to 28 s each on one H100.", "rev-vdW-DF2 single point, with a search for lower electronic states, in the DFT code, 3 runs (108 to 142 atoms): 17 to 24 s each on one H200.", "RPBE+D4 stresses of the perfect crystal, for its lattice, in the DFT code (1 atoms): 8 s on 16 vCPUs (AMD EPYC).", "RPBE+D4 single point, with a search for lower electronic states, in the DFT code, 5 runs (108 to 143 atoms): 22 to 35 s each on one H100.", "RPBE+D4 single point, with a search for lower electronic states, in the DFT code, 3 runs (108 to 142 atoms): 20 to 22 s each on one H200.", "r²SCAN+rVV10 relaxation (142 atoms): 42 s on one H200.", "r²SCAN+rVV10 relaxation, 4 runs (142 to 143 atoms): 583 to 1,391 s each on 16 vCPUs (AMD EPYC, Intel Xeon).", "r²SCAN+rVV10 relaxation, 2 runs (142 to 143 atoms): 32 to 62 s each on one H100.", "r²SCAN+rVV10 single point, with a search for lower electronic states, in the DFT code (142 atoms): 64 s on one H200."]}